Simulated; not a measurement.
{"formula": "C4H14GaN", "space_group": "Pnma", "property": "relaxed structure and formation energy", "method": {"name": "r²SCAN+rVV10", "program": "dft", "known_error": "On molecular and organic crystals with hydrogen in our tests, none with a Hubbard U, it put 14 formation energies 0.1 eV per atom below their measured enthalpies, and made volumes 5% too small, on average. Its competing phases and elements may have used any of our builds. Put on one zero, their energies agreed within 0.13 meV per atom in nine of ten, but about one magnetic run in fifty ended in another state."}, "notes": ["The hull is built from a list of measured and predicted phases of these elements, in the same method. Most of those were relaxed by a learned potential and then loosely by DFT, which in a few left the potential's cell as it was.", "The formation energy leaves out zero-point energy, which matters with so much hydrogen, and in our tests those of compounds rich in N–H bonds lay 0.06 to 0.19 eV per atom below their measured enthalpies.", "The cohesive energy is relative to free atoms, and not to free molecules.", "An organic compound can lie far above the hull and still keep, since its bonds change only over high barriers.", "The groups are judged by their atoms' distances, and leave out bonds to metals.", "A label such as H1 counts that element's sites, in the structure's order.", "Our list of phases has no other structure of this formula, so none was compared.", "In a crystal of molecules, the gap in r²SCAN+rVV10 was typically 35 to 45% narrower than by G₀W₀ in our tests."], "structure": {"cell": {"a": 15.793, "b": 7.833, "c": 5.8}, "sites": [["N", "4c", 0.1956, 0.25, 0.1006], ["H", "4c", 0.2433, 0.25, 0.592], ["H", "4c", 0.4828, 0.25, 0.5031], ["H", "8d", 0.0196, 0.0868, 0.356], ["H", "8d", 0.0625, 0.1366, 0.8464], ["H", "8d", 0.1008, 0.5248, 0.21], ["H", "8d", 0.124, 0.0883, 0.4674], ["H", "8d", 0.163, 0.5807, 0.7942], ["H", "8d", 0.2057, 0.1464, -0.003], ["Ga", "4c", 0.2884, 0.25, 0.3517], ["C", "4c", 0.0498, 0.25, 0.9502], ["C", "4c", 0.1036, 0.25, 0.1685], ["C", "8d", 0.0865, 0.0901, 0.3095]], "relaxed_in": "r²SCAN+rVV10", "before_relaxation": {"source": "a measured one from the Crystallography Open Database", "space_group": "Pnma", "cell": {"a": 16.223, "b": 7.977, "c": 6.043}, "sites": [["N", "4c", 0.1956, 0.25, 0.1123], ["H", "4c", 0.2545, 0.25, 0.5733], ["H", "4c", 0.4965, 0.25, 0.496], ["H", "8d", 0.0321, 0.0925, 0.3579], ["H", "8d", 0.0679, 0.1497, 0.8782], ["H", "8d", 0.1024, 0.5056, 0.2245], ["H", "8d", 0.1251, 0.0941, 0.446], ["H", "8d", 0.1575, 0.5972, 0.817], ["H", "8d", 0.2031, 0.1569, 0.0285], ["Ga", "4c", 0.2894, 0.25, 0.3417], ["C", "4c", 0.0553, 0.25, 0.9664], ["C", "4c", 0.1072, 0.25, 0.1785], ["C", "8d", 0.0901, 0.0938, 0.3139]]}}, "values": {"formation_energy_eV_per_atom": -0.163, "energy_above_hull_meV_per_atom": 133, "cohesive_energy_eV_per_atom": 3.73, "band_gap_eV": 5.8, "gap_is_direct": false, "least_direct_gap_eV": 5.88, "density_g_per_cm3": 1.35, "volume_Å3_per_atom": 8.97, "magnetic_order": "none", "covalent_groups_of_non_metals_per_formula_unit": {"C4H11N": 1}, "dimensions_of_bonding": 0, "is_polar": false, "nearest_neighbours_Å": {"N–H": 1.02, "H–C": 1.09, "N–C": 1.5, "H–Ga": 1.57}, "neighbours": {"N": "2 H at 1.02 Å (105° apart), 1 C at 1.50 Å and 1 Ga at 2.07 Å (C–N–Ga 120°)", "H1 and H7": "1 Ga at 1.57 Å", "H2, H3, H4, H5 and H6": "1 C at 1.09 Å", "H8": "1 N at 1.02 Å", "Ga": "3 H at 1.57 Å and 1 N at 2.07 Å [GaH₃N tetrahedron, angles 101 to 115°]", "C1 and C3": "3 H at 1.09 Å and 1 C at 1.52 Å", "C2": "1 N at 1.50 Å and 3 C at 1.52 Å"}, "lowest_mixture_of_other_formulas": [{"formula": "CH4", "space_group": "I-43m", "share_of_atoms": 0.875, "formation_energy_eV_per_atom": -0.258, "structure_is_from": "the Materials Project"}, {"formula": "GaN", "space_group": "P6_3mc", "share_of_atoms": 0.1, "formation_energy_eV_per_atom": -0.713, "structure_is_from": "the Materials Project"}, {"formula": "C", "share_of_atoms": 0.025}], "energy_above_that_mixture_meV_per_atom": 133}, "measured": ["Measured at 220 K: a = 16.223 Å, b = 7.977 Å and c = 6.043 Å (Marchant et al., Dalton Transactions, 2005; COD 7000100). The relaxed volume is 8.2% smaller. In the measured cell, the relaxed fractional coordinates put every atom but H within 0.14 Å of its measured place, and every H within 0.24 Å. A measured place of H is often rough, above all where it was found with X-rays, which hardly see H and put it too near the atom that it is bonded to.", "Measured: volume 9.77 Å³/atom (220 K, diffraction)."], "notes_on_the_results": {"notes": ["DFT reaches this structure both by itself and after a learned potential has taken the relaxation's first steps. No distortion of lower symmetry was looked for, except any that an order of spins or orbitals brings, so the crystal may be unstable against one.", "Its volume ends 8% smaller than in the measured structure from which it began. The calculation leaves out thermal and zero-point expansion.", "The strongest bonds, judged by their lengths, form separate GaC₄NH₁₄ groups, and the shortest contact between those is H–H at 2.24 Å. Between atoms other than H it is C–C at 3.74 Å.", "The formation energy is relative to N₂ molecules, H₂ molecules, α-Ga and graphite.", "The relaxed crystal is itself among the listed phases, and the Materials Project or the COD lists a sample in its space group.", "No moments survive from a start with parallel spins.", "The band gap is indirect, from a point near k = (0, 0.36, 0) to a point near k = (0, 0, 0.33). The least direct gap lies at a point near k = (0, 0, 0.3). Here k is in the reciprocal axes of the conventional cell."]}, "run_times": {"relaxation_and_ground_state": ["The learned potential PET-MAD, first guess at the structure, which DFT may not use (80 atoms): 32 s on 4 vCPUs (AMD EPYC).", "r²SCAN+rVV10 single point, 2 runs (80 atoms, 12 k-points, spin-polarised): 14 to 15 s each on 16 vCPUs (AMD EPYC).", "r²SCAN+rVV10 relaxation, 4 runs (80 atoms): from 13 s (8 k-points, 3 steps) to 27 s (12 k-points, 11 steps) on 16 vCPUs (AMD EPYC), summing to 79 s.", "r²SCAN+rVV10 single point with band energies, 3 runs (80 atoms, 12 k-points): from 15 s (bands at 27 k-points) to 16 s (bands at 37 k-points) on 16 vCPUs (AMD EPYC), summing to 46 s.", "Together these used 43 vCPU-minutes."]}}